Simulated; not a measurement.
{"formula": "Ni2(O3)(SO4)", "space_group": "Pmn2_1", "property": "relaxed structure and formation energy", "method": {"name": "r²SCAN+U (U = 2.4 eV on Ni)", "program": "dft", "known_error": "On oxides and halides with a U in our tests, it missed measured formation enthalpies by 0.03 eV per atom and volumes by 1% on average. Its competing phases and elements may have used any of our builds. Put on one zero, their energies agreed within 0.13 meV per atom in nine of ten, but about one magnetic run in fifty ended in another state."}, "notes": ["A learned potential took the relaxation's first steps, and DFT finished it. No distortion of lower symmetry was looked for, except any that an order of spins or orbitals brings, so the crystal may be unstable against one.", "The hull is built from a list of measured and predicted phases of these elements, in the same method. Most of those were relaxed by a learned potential and then loosely by DFT, which in a few left the potential's cell as it was.", "The energies of the metals with a U, and of O₂, F₂ and Cl₂, each have a shift that is fitted to measured formation enthalpies.", "A label such as O1 counts that element's sites, in the structure's order.", "The formation energy is relative to Ni's fitted energy, orthorhombic S₈ and O₂'s fitted energy.", "Our list of phases has no other structure of this formula, so none was compared.", "Its gap is called direct or indirect in the zone of the magnetic cell, which is twice as large as the crystal's primitive cell and folds its bands.", "In our tests on oxides of divalent Mn or Ni, the gap in r²SCAN with a U was mostly too narrow, by up to 1.8 eV.", "r²SCAN+U can choose the wrong magnetic order, or give one to a crystal that really has none."], "values": {"formation_energy_eV_per_atom": -0.919, "energy_above_hull_meV_per_atom": 243, "band_gap_eV": 2.68, "gap_is_direct": false, "least_direct_gap_eV": 2.84, "density_g_per_cm3": 4.2, "volume_Å3_per_atom": 10.34, "magnetic_order": "antiferromagnetic", "kind_of_order_is_decided_in_this_method": true, "net_moment_μB_per_formula_unit": 0.0, "dimensions_of_bonding": 3, "is_polar": true, "nearest_neighbours_Å": {"S–O": 1.45, "O–O": 1.46, "Ni–O": 1.97}, "neighbours": {"Ni": "6 O (5 at 1.97 to 2.17 and 1 at 2.51 Å) [1 more O at 2.71 Å]", "S": "4 O (1 at 1.45, 2 at 1.47 and 1 at 1.54 Å)", "O1": "2 O at 1.46 Å (116° apart) and 2 Ni at 2.51 Å", "O2": "1 S at 1.54 Å and 2 Ni at 1.99 Å", "O3": "1 S at 1.45 Å", "O4": "1 S at 1.47 Å and 1 Ni at 1.97 Å (S–O–Ni 132°)", "O5": "1 O at 1.46 Å and 3 Ni (1 at 2.09, 1 at 2.10 and 1 at 2.17 Å)"}, "shortest_distances_of_other_pairs_Å": {"Ni–Ni": 3.11}, "lowest_mixture_of_other_formulas": [{"formula": "NiSO4", "space_group": "Cmcm", "share_of_atoms": 0.6, "formation_energy_eV_per_atom": -1.521, "structure_is_from": "the Materials Project"}, {"formula": "Ni7O8", "space_group": "Fm-3m", "share_of_atoms": 0.214, "formation_energy_eV_per_atom": -1.166, "structure_is_from": "our own calculations"}, {"formula": "O2", "share_of_atoms": 0.186}], "energy_above_that_mixture_meV_per_atom": 243}, "structure": {"cell": {"a": 8.008, "b": 6.266, "c": 4.122}, "sites": [["Ni", "4b", 0.1944, 0.1721, 0], ["S", "2a", 0, 0.5928, 0.1722], ["O", "2a", 0, 0.0022, 0.4001], ["O", "2a", 0, 0.3707, 1.0143], ["O", "2a", 0, 0.7576, 0.9254], ["O", "4b", 0.1526, 0.596, 0.3716], ["O", "4b", 0.1546, 0.1009, 0.5102]], "relaxed_in": "r²SCAN+U (U = 2.4 eV on Ni)", "before_relaxation": {"source": "a calculated one from the Open Quantum Materials Database", "space_group": "Pmn2_1", "cell": {"a": 7.936, "b": 6.249, "c": 4.065}, "sites": [["Ni", "4b", 0.1962, 0.1746, 0], ["S", "2a", 0, 0.5908, 0.1643], ["O", "2a", 0, 0.0024, 0.391], ["O", "2a", 0, 0.3686, 0.9996], ["O", "2a", 0, 0.7582, 0.9154], ["O", "4b", 0.1545, 0.5914, 0.3663], ["O", "4b", 0.1576, 0.1025, 0.5028]]}}, "notes_on_the_results": {"notes": ["Through its 6 O, Ni shares edges with 3 Ni, and corners with 2 Ni (Ni–O–Ni 150°) and 2 S. Through its 4 O, S shares corners with 4 Ni.", "Occupations of the d shells' natural orbitals, out of 1 for each spin, with U = 2.4 eV on Ni: Ni, majority 1.00 × 3, 0.99 × 2 and minority 1.00, 0.99 × 2, 0.14, 0.12."]}, "run_times": {"relaxation_and_ground_state": ["The learned potential PET-OMat, first guess at the structure, which DFT may not use (20 atoms): 11 s on 4 vCPUs (AMD EPYC).", "r²SCAN+U single point, 8 runs (20 atoms): from 13 s (54 k-points, light settings) to 31 s (54 k-points, spin-polarised) on 4 vCPUs (AMD EPYC), summing to 3.0 min.", "r²SCAN+U single point, 12 runs (spin-polarised): from 12 s (40 atoms, 24 k-points, light settings) to 54 s (40 atoms, 90 k-points) on 16 vCPUs (AMD EPYC), summing to 3.9 min.", "r²SCAN+U relaxation (20 atoms, 54 k-points, spin-polarised, 8 steps): 22 s on 16 vCPUs (AMD EPYC).", "r²SCAN+U single point with band energies, 2 runs (40 atoms, 90 k-points, spin-polarised): 78 s (bands at 30 k-points) and 89 s (bands at 47 k-points) on 16 vCPUs (AMD EPYC).", "Together these used 2.1 vCPU-hours."]}}